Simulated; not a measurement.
{"material": "amorphous Si₆₀La₂₆Al₁₄ oxide", "nominal_atomic_percent": {"Al": 5.0, "La": 9.29, "O": 64.29, "Si": 21.43}, "how_its_cells_were_made": "The learned potential PET-MAD-S 1.6 cooled 6 melts of about 98 atoms (starting temperature 3900 to 4300 K) at 85 to 95 K/ps, with its pressure corrected to DFT's, to 45% of their starting temperature, and then to 300 K in a few ps. VASP, in r²SCAN+rVV10 without spin, then relaxed each glass's atoms and volume at 0 K. Springs kept the hot anions from pairing. So fast a quench leaves more disorder than a real glass has, and the composition may really crystallise or unmix.", "cell": "Number 3 of 6. One cell's values scatter about the glass's.", "atoms_in_the_cell": {"Al": 5, "La": 9, "O": 63, "Si": 21}, "structure": {"method": "A learned potential's quench, last relaxed in r²SCAN+rVV10 by our DFT code.", "cubic_cell_side_angstrom": 11.021, "positions_angstrom": {"Al": [[0.53, 9.51, 0.3], [6.75, 3.71, 1.31], [4.0, 8.39, 3.83], [2.97, 2.3, 6.74], [6.36, 8.25, 9.82]], "La": [[7.15, 1.72, 7.69], [0.35, 7.45, 5.85], [3.97, 8.94, 0.61], [6.89, 6.87, 1.96], [3.99, 9.9, 7.5], [10.76, 3.97, 8.69], [8.15, 10.77, 10.98], [5.05, 4.58, 4.56], [9.53, 7.23, 9.71]], "O": [[2.23, 0.67, 6.79], [9.56, 6.71, 1.48], [10.75, 5.07, 10.86], [0.47, 6.5, 8.24], [10.79, 1.54, 5.94], [0.54, 8.6, 9.75], [3.79, 1.17, 10.58], [2.18, 1.88, 1.57], [10.57, 4.18, 5.48], [6.24, 4.12, 8.64], [9.24, 10.66, 4.45], [9.1, 2.52, 4.1], [4.44, 4.76, 6.68], [8.13, 2.68, 1.55], [8.2, 10.78, 7.25], [10.92, 7.48, 3.36], [1.54, 8.24, 1.3], [1.11, 5.78, 1.99], [8.31, 0.06, 2.09], [7.9, 9.07, 9.15], [6.43, 4.73, 2.68], [9.89, 8.86, 0.68], [4.76, 7.22, 7.78], [3.86, 5.04, 9.18], [10.7, 2.12, 2.02], [5.03, 9.45, 9.46], [10.82, 9.73, 2.69], [6.2, 6.44, 5.35], [1.65, 5.64, 5.16], [9.39, 8.22, 7.19], [7.13, 6.71, 9.19], [1.44, 3.26, 3.83], [8.84, 2.98, 6.86], [6.3, 2.73, 5.6], [4.12, 2.57, 8.06], [5.02, 7.06, 10.48], [4.48, 8.42, 5.53], [2.38, 7.74, 3.77], [1.28, 1.71, 9.97], [5.26, 0.43, 6.3], [4.04, 10.01, 3.08], [1.66, 3.44, 6.64], [8.51, 8.54, 3.04], [8.78, 4.91, 8.97], [0.16, 0.04, 8.11], [10.56, 10.92, 10.67], [6.7, 8.63, 6.88], [0.45, 10.1, 5.52], [6.56, 10.01, 3.65], [1.87, 8.55, 7.37], [6.83, 8.66, 0.46], [2.76, 7.41, 9.54], [7.12, 4.92, 0.06], [6.43, 1.17, 10.05], [5.36, 2.78, 0.89], [5.48, 0.11, 1.26], [2.02, 10.54, 0.3], [3.77, 2.38, 5.19], [5.4, 1.29, 3.62], [4.78, 7.53, 2.52], [9.74, 1.95, 9.29], [0.94, 0.71, 3.7], [9.88, 4.45, 2.45]], "Si": [[5.21, 1.61, 5.21], [2.28, 1.11, 0.13], [10.92, 0.89, 9.48], [5.63, 7.52, 6.34], [10.63, 5.42, 1.4], [1.41, 7.76, 8.7], [9.73, 2.77, 5.58], [5.29, 1.39, 0.14], [4.15, 6.63, 9.2], [9.93, 8.27, 2.23], [10.85, 10.61, 4.04], [0.64, 0.34, 6.6], [9.37, 2.91, 2.53], [1.1, 2.04, 2.79], [4.65, 4.1, 8.1], [1.38, 7.28, 2.6], [8.15, 10.14, 3.34], [1.17, 4.14, 5.23], [8.13, 9.21, 7.5], [7.26, 5.12, 9.48], [5.38, 10.89, 2.9]]}}, "density": {"method": "The volume that VASP's r²SCAN+rVV10 gave after the learned potential's quench.", "known_error": "It was 4% from the measured density (root mean square) in 45 oxide glasses and dense films.", "g_per_cm3": 3.7}, "thermal_conductivity": {"method": "Calculated by the harmonic theory of Allen and Feldman, in r²SCAN+rVV10 without spin, by our plane-wave PAW DFT code. That relaxed the cell's atoms again at its volume, to 0.003 eV/Å, and found its force constants by perturbation theory, at 500 eV and Γ. They were interpolated to 4×4×4 wavevectors, with the long-ranged forces of the Born charges. A mode's diffusivity sums its couplings to the others by the heat flux, and we gave that sum's delta function a Gaussian's standard deviation of 1.4 meV, which is four spacings of the lower half of the modes. The modes have Bose–Einstein statistics, and the structure is frozen at every temperature. Anharmonicity, the long free paths of sound waves, any electrons' heat and a film's interfaces are left out.", "known_error": "It usually reads low, and it failed its check on films. For about 55 bulk oxide glasses at room temperature, it gave a median 0.8 of the measured value, and 0.65 to 1.1 for eight in ten. About a quarter of those were measured as diffusivities, which we multiplied by our own heat capacities. For 19 oxide and nitride films the median was 0.8 too, but that range was 0.5 to 1.6, and it predicted the changes between one laboratory's films no better than assuming none. In–Zn and In–Ga–Zn oxides read 0.45 to 0.75, and no oxide of Hf or Zr could be checked. Other temperatures are nearly unchecked, and the cold values can be much lower still, as Si₃N₄'s was at 100 K.", "at_300_k_w_per_m_k": 0.708, "along_x_y_and_z_at_300_k_w_per_m_k": [0.674, 0.698, 0.752], "by_temperature_w_per_m_k": {"100 K": 0.352, "150 K": 0.488, "200 K": 0.585, "250 K": 0.655, "300 K": 0.708, "400 K": 0.78, "500 K": 0.824, "600 K": 0.852}}, "dielectric_response": {"method": "Perturbation theory in r²SCAN+rVV10 by our DFT code, on a shifted 2×2×2 mesh, with the ions' part from the harmonic modes at Γ. One soft mode can dominate that part in a cell.", "known_error": "These weren't themselves checked against measurements. In 356 oxide cells both constants were a median 2% above those of a method in VASP, whose static constant erred by about 25% against measured oxides. That one was 1.6 to 1.8 times too high for five of nine films with much La or Zr, and only 0.4 to 0.6 of the four highest measured constants, those of Nb₂O₅, SrTa₂O₆, LaLuO₃ and a bismuth borate.", "electronic_dielectric_constant": 2.84, "static_dielectric_constant": 9.59, "mean_born_charges_e": {"Al": 2.75, "La": 3.93, "O": -1.86, "Si": 3.24}}, "run_times": ["r²SCAN+rVV10 relaxation, perturbation theory with a field and Allen–Feldman sums in our DFT code (98 atoms): 414 s on 16 vCPUs (AMD EPYC)."]}